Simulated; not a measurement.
{"formula": "Ti10CrBi4Sb", "space_group": "I422", "property": "orbital make-up of the electronic states", "method": {"name": "r²SCAN, with Löwdin's projections of the states", "program": "our DFT code", "known_error": "In our tests on 61 crystals, our DFT code and VASP agreed within 0.05 eV on a centre and 1 point on a share nine times in ten, but another choice of orbitals often changes a share by 10 to 60% of itself, and typically moves a centre by 0.1 eV, or by 0.3 for an early metal's d and 0.7 for a metal's p."}, "notes": ["Our DFT code projects the states on free atoms' orbitals, made orthogonal by Löwdin's method, and our own script averages over energy, so counts and shares are approximate.", "A shell's centre is the mean energy of the middle 80% of its filled states, over all its element's atoms, and its marks are the means around their 10% and 90% points. Its count includes its share of the bonds, so a formally empty shell has one too.", "Energies are from the Fermi level, and states are counted down to −17 eV. A shell may have gaps between its marks, so its centre is a mean and needn't be a level. Weight in a distant band can pull a mark far out, and the centre too.", "Densities of states are of both spins, and are converged to about 5%, except beside narrow peaks and in dips. Those at the Fermi level are averaged over about 0.1 eV, so beside a steep edge they take in its tail.", "The rest of the states lies in shells that aren't named, such as most elements' outer s, or in no orbital, as between the atoms. Most metals' empty p shells aren't projected on, so their neighbours' counts and shares take in part of that weight.", "These states are calculated without spin–orbit coupling, which would split Bi 6p and Sb 5p.", "The remaining notes are on the crystal's structure and ground state.", "r²SCAN puts the magnetic metals Cr, Fe and Co too low in energy beside many of their compounds, so one that has been made can seem unstable, most of all where that element is among its competing phases.", "r²SCAN can give a metal moments that are too large, or that the real one lacks, and can choose the wrong order."], "structure": {"cell": {"a": 10.69, "c": 5.338}, "sites": [["Ti", "4c", 0, 0.5, 0], ["Ti", "16k", 0.0733, 0.2151, 0.7647], ["Cr", "2a", 0, 0, 0], ["Bi", "8j", 0.3358, 0.8358, 0.25], ["Sb", "2b", 0, 0, 0.5]], "relaxed_in": "r²SCAN", "starting_structure": "a calculated one, made by putting other elements into a structure from the Materials Project or the Crystallography Open Database and relaxing it with the learned potential PET-OMat"}, "values": {"filled_shells": {"Ti 3d": {"electrons_per_atom": 3.0, "centre_eV": -1.4, "lower_mark_eV": -4.0, "upper_mark_eV": -0.3}, "Cr 3d": {"electrons_per_atom": 5.1, "centre_eV": -1.98, "lower_mark_eV": -3.6, "upper_mark_eV": -0.7}, "Bi 6s": {"electrons_per_atom": 1.6, "centre_eV": -11.95, "lower_mark_eV": -12.6, "upper_mark_eV": -9.8}, "Bi 6p": {"electrons_per_atom": 3.8, "centre_eV": -3.71, "lower_mark_eV": -5.5, "upper_mark_eV": -2.0}, "Sb 5s": {"electrons_per_atom": 1.5, "centre_eV": -10.82, "lower_mark_eV": -11.0, "upper_mark_eV": -8.3}, "Sb 5p": {"electrons_per_atom": 3.8, "centre_eV": -4.24, "lower_mark_eV": -5.7, "upper_mark_eV": -2.4}}, "states_at_the_fermi_level_per_eV_per_atom": 0.79, "mean_states_per_eV_per_atom_in_ranges_from_the_fermi_level": {"−1.5 to 0 eV": 1.03, "−0.3 to 0 eV": 0.85, "0 to 0.3 eV": 0.8, "0 to 1.5 eV": 1.09}, "shares_at_the_fermi_level_percent": {"Ti 3d": 84, "Cr 3d": 5, "Bi 6p": 2, "Sb 5p": 1, "the rest": 7}, "states_at_the_fermi_level_per_eV_per_atom_of_its_element": {"Ti 3d": 1.07, "Cr 3d": 0.62, "Bi 6s": 0.007, "Bi 6p": 0.076, "Sb 5s": 0.01, "Sb 5p": 0.071}}, "ground_state": {"method": "r²SCAN", "program": "our DFT code", "energy_above_hull_meV_per_atom": 49, "magnetic_order": "antiferromagnetic"}, "notes_on_the_results": {"notes": ["Within 1.5 eV of the Fermi level the density of states, per eV and atom and averaged over about 0.1 eV, is highest (1.54) at −0.80 eV. Within 1.5 eV of the Fermi level it is lowest (0.47) at the lower end of that range."]}, "run_times": {"this_property": ["Our DFT code, r²SCAN single point with density of states (32 atoms, 112 k-points, 432-point k-mesh for the density of states, spin-polarised): 6.8 min on 16 vCPUs (AMD EPYC)."]}}